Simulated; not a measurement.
{"formula": "La2Ir9Al16", "space_group": "Immm", "property": "Mössbauer parameters", "of": {"nucleus": "193Ir"}, "method": {"name": "r²SCAN", "program": "dft", "known_error": "These runs use's own PAW data, which differ from the ground state's."}, "notes": ["Spin–orbit coupling is left out, which can move the gradients at and beside Ir. In our tests it moved some heavy elements' by next to nothing, and Bi's in Bi₂Se₃ by over half.", "Where the asymmetry is near 1, the signs and Vzz's axis say little."], "caution": "Some of these results are doubtful; see the notes after them.", "structure": {"cell": {"a": 4.127, "b": 11.29, "c": 18.817}, "sites": [["La", "4i", 0, 0, 0.2341], ["Ir", "2a", 0, 0, 0], ["Ir", "4h", 0, 0.2899, 0.5], ["Ir", "4j", 0.5, 0, 0.3827], ["Ir", "8l", 0, 0.3166, 0.339], ["Al", "4g", 0, 0.3802, 0], ["Al", "4j", 0.5, 0, 0.0823], ["Al", "8l", 0, 0.1248, 0.4003], ["Al", "8l", 0, 0.1734, 0.0836], ["Al", "8l", 0, 0.3053, 0.2044]], "relaxed_in": "r²SCAN", "starting_structure": "a guess, made by putting other elements into another crystal's structure, and relaxing or resizing it with learned potentials"}, "values": {"sites": {"Ir1": {"isomer_shift_mm_per_s": 0.62, "quadrupole_splitting_mm_per_s": 1.44, "Vzz_1e21_V_per_m2": 9.33, "asymmetry": 0.06, "Vzz_axis": "along b"}, "Ir2": {"isomer_shift_mm_per_s": -0.34, "quadrupole_splitting_mm_per_s": -1.7, "Vzz_1e21_V_per_m2": -11.0, "asymmetry": 0.18, "Vzz_axis": "along c"}, "Ir3": {"isomer_shift_mm_per_s": 1.01, "quadrupole_splitting_mm_per_s": -2.44, "Vzz_1e21_V_per_m2": -15.4, "asymmetry": 0.38, "Vzz_axis": "along c"}, "Ir4": {"isomer_shift_mm_per_s": 1.26, "quadrupole_splitting_mm_per_s": 1.71, "Vzz_1e21_V_per_m2": 9.59, "asymmetry": 1.0}}, "mean_isomer_shift_mm_per_s": 0.78}, "ground_state": {"method": "r²SCAN", "program": "dft", "energy_above_hull_meV_per_atom": 2, "magnetic_order": "none"}, "notes_on_the_results": {"notes": ["The parameters are for atoms at rest. Velocities are for the γ ray of 73 keV. The splitting has the sign of eQVzz, for the ground level's tabulated quadrupole moment Q of +751 mb (Stone, IAEA, INDC(NDS)-0833, 2021). A site's number counts its element's sites in the structure's order.", "At Ir4, a coarser mesh of k-points changes the quadrupole splitting by 0.12 mm/s.", "At Ir4 the asymmetry is so near 1 that the quadrupole splitting and Vzz have no sign.", "By Löwdin's projections in the DFT code, Ir2's d orbitals hold 8.16 electrons, and dxy + dx²−y² − (dxz + dyz)/2 − dz² is −0.02, with z along the axis of Vzz; Ir3's d orbitals hold 8.21 electrons, and dxy + dx²−y² − (dxz + dyz)/2 − dz² is +0.03, with z along the axis of Vzz; Ir4's d orbitals hold 8.25 electrons, and dxy + dx²−y² − (dxz + dyz)/2 − dz² is −0.03, with z along the axis of Vzz. These counts move charge from anions to cations, so they compare only between sites with like neighbours, and to about 0.03 electron. A positive imbalance makes Vzz more positive, but uneven p orbitals, which aren't counted, often outweigh it.", "The isomer shift is against Ir metal, from the density at the nucleus by a straight line that is fitted to the measured shifts of 7 sites. So few sites make the known error itself unsure, and five of them are complex ions, which we calculated in salts of our own choice."]}, "run_times": {"this_property": ["r²SCAN single point with electric field gradients (27 atoms, 216 k-points): 53 s on 4 vCPUs (Intel Xeon).", "r²SCAN single point with electric field gradients on a coarser k-mesh as a check (27 atoms, 144 k-points): 49 s on 4 vCPUs (Intel Xeon).", "r²SCAN single point (27 atoms, 216 k-points): 26 s on 16 vCPUs (AMD EPYC).", "Together these used 14 vCPU-minutes."]}}